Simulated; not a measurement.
{"formula": "LaZnSn2", "space_group": "P4/nmm", "property": "Mössbauer parameters", "of": {"nucleus": "119Sn"}, "method": {"name": "r²SCAN", "program": "dft", "known_error": "In our tests its isomer shifts missed 27 measured ones by 0.12 mm/s on average, and its splittings were typically a quarter off, and too large for tin(II)."}, "notes": ["The parameters are for atoms at rest. Velocities are for the γ ray of 23.87 keV. The splitting has the sign of eQVzz, for the excited level's tabulated quadrupole moment Q of −132 mb (Stone, IAEA, INDC(NDS)-0833, 2021). A site's number counts its element's sites in the structure's order.", "The isomer shift is against CaSnO₃ or SnO₂, from the density at the nucleus by a straight line that is fitted to the measured shifts of 27 sites. How well it ranks similar crystals hasn't been tested.", "Spin–orbit coupling is left out, which can move the gradients at and beside Sn. In our tests it moved some heavy elements' by next to nothing, and Bi's in Bi₂Se₃ by over half."], "values": {"sites": {"Sn1": {"isomer_shift_mm_per_s": 2.23, "quadrupole_splitting_mm_per_s": 2.04, "Vzz_1e21_V_per_m2": -24.7, "asymmetry": 0, "Vzz_axis": "along c"}, "Sn2": {"isomer_shift_mm_per_s": 2.1, "quadrupole_splitting_mm_per_s": -1.02, "Vzz_1e21_V_per_m2": 12.4, "asymmetry": 0, "Vzz_axis": "along c"}}, "mean_isomer_shift_mm_per_s": 2.17}, "structure": {"origin_choice": 2, "cell": {"a": 4.472, "c": 10.399}, "sites": [["La", "2c", 0.25, 0.25, 0.2459], ["Zn", "2a", 0.75, 0.25, 0], ["Sn", "2b", 0.75, 0.25, 0.5], ["Sn", "2c", 0.25, 0.25, 0.8425]], "relaxed_in": "r²SCAN", "starting_structure": "a calculated one from the Alexandria database"}, "ground_state": {"method": "r²SCAN", "program": "dft", "energy_above_hull_meV_per_atom": 35, "magnetic_order": "none"}, "notes_on_the_results": {"notes": ["By Löwdin's projections, Sn1's valence shell holds 1.48 s and 2.64 p electrons, of which the p orbital along the axis of Vzz holds 1.09 electrons, and the two across it 0.77 each on average; Sn2's valence shell holds 1.52 s and 3.31 p electrons, of which the p orbital along the axis of Vzz holds 1.05 electrons, and the two across it 1.13 each on average. These counts move charge from anions to cations, so they compare only between sites with like neighbours, and to about 0.03 electron. In our tests such counts followed large changes of a gradient, but not always those of about 10%. In a few test crystals an s electron was worth about +3.6 mm/s of shift, and a p electron −0.4."]}, "run_times": {"this_property": ["r²SCAN single point with electric field gradients (8 atoms, 1,960 k-points): 15 s on 16 vCPUs (AMD EPYC).", "r²SCAN single point with electric field gradients (8 atoms, 864 k-points): 25 s on 4 vCPUs (AMD EPYC).", "r²SCAN single point (8 atoms, 432 k-points): 23 s on 4 vCPUs (AMD EPYC).", "Together these used 7.2 vCPU-minutes."]}}